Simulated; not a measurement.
{"formula": "Mg3ZnO4", "space_group": "P-43m", "property": "surface energy and band edges", "of": {"face": "(2 1 1)", "terminations": ["half a plane of Mg2O2, with MgZnO2 at 0.94 Å beneath it as cut", "half a plane of Mg2O2, with MgZnO2 at 0.92 Å beneath it as cut"]}, "method": {"name": "r²SCAN on a slab, with HSE06 for the band edges that are marked so", "program": "dft", "known_error": "In our tests on ten faces, ionisation energies were on average 0.4 eV off in HSE06 and 0.8 in r²SCAN, and up to 1.1 and 1.7 too low (MgO), and seven faces' affinities 0.3 and 0.4 eV off on average, and up to 0.9 and 1.2; the surface energy is untested."}, "notes": ["The band edges are the crystal's own, and leave out the face's states in the gap, which either side may hold.", "The cut leaves half of one plane on each side, and a face that ends in a whole plane can have very different values.", "The cut breaks 11.8 Mg–O (1.97 Å) and 3.9 Zn–O (1.99 Å) bonds per nm², for the two new faces together.", "The slab's two sides differ, so its energy and stress are their means, and any pair of numbers is in the order of the terminations.", "The slab is bare and stoichiometric. A learned potential (PET-OMat) chose its cut and starting positions, from which r²SCAN relaxed it, with its middle held. A reconstruction may have been missed.", "The remaining notes are on the crystal's structure and ground state.", "The gap in r²SCAN is typically 20 to 30% too narrow, by our tests."], "caution": "Some of these results are doubtful; see the notes after them.", "structure": {"cell": {"a": 4.557}, "sites": [["Mg", "3c", 0, 0.5, 0.5], ["Zn", "1a", 0, 0, 0], ["O", "4e", 0.2518, 0.2518, 0.2518]], "relaxed_in": "r²SCAN", "starting_structure": "a calculated one from the Alexandria database", "slab": {"atoms": 72, "thickness_A": 16.7, "surface_cell": {"a": 6.45, "b": 7.89, "gamma": 90.0}}}, "values": {"mean_surface_energy_J_per_m2": 1.87, "ionisation_energy_eV": [6.16, 5.9], "electron_affinity_eV": [2.79, 2.53], "ionisation_energy_hse06_eV": [6.94, 6.65], "electron_affinity_hse06_eV": [2.49, 2.2], "filled_surface_states_above_valence_top_eV": 1.0, "empty_surface_states_below_conduction_bottom_eV": 0.22, "mean_tensile_surface_stress_averaged_over_directions_N_per_m": 1.8, "outer_atoms_move_out_from_slab_middle_A": [{"O": -0.17, "Mg": -0.58}, {"O": -0.39, "Mg": -0.29}]}, "ground_state": {"method": "r²SCAN", "program": "dft", "energy_above_hull_meV_per_atom": 107, "magnetic_order": "none"}, "notes_on_the_results": {"notes": ["Relaxing forms new Mg–O bonds of 2.11 Å in place of severed ones.", "It moves Mg atoms by up to 1.3 Å, so the values are of a face that has rearranged, and may no longer end as it was cut.", "Another cut of this face, which the learned potential puts about as low or lower, wasn't calculated to the end or failed a check.", "The remaining notes are on the crystal's structure and ground state.", "Another structure of this formula, one from the Materials Project in space group Pm-3m, lies 85 meV per atom below the crystal."]}, "run_times": {"this_property": ["The learned potential PET-OMat, first guess at the structure, which DFT may not use (8 atoms): 8 s on 4 vCPUs (AMD EPYC).", "The learned potential PET-OMat, screening and relaxations of candidate slabs, 3 runs (at most 128 atoms): from 75 s (1 face) to 4.8 min (9 faces) on 16 vCPUs, summing to 7.4 min.", "r²SCAN single point, 14 runs (cell with vacuum): from 8 s (40 atoms, 6 k-points) to 2.2 min (72 atoms, 63 k-points) on 16 vCPUs, summing to 9.6 min.", "r²SCAN single point, 8 runs: from 6 s (8 atoms, 160 k-points) to 1.9 min (8 atoms, 2,205 k-points) on 4 vCPUs (Intel Xeon), summing to 4.3 min.", "r²SCAN relaxation in a fixed cell, 8 runs (cell with vacuum): from 15 s (32 atoms, 12 k-points, 4 steps) to 84 s (128 atoms, 4 k-points, 5 steps) on 16 vCPUs (Intel Xeon), summing to 6.4 min.", "r²SCAN single point with band energies, 4 runs (cell with vacuum): from 61 s (48 atoms, 20 k-points, bands at 22 k-points) to 1.9 min (72 atoms, 12 k-points, bands at 20 k-points) on 16 vCPUs, summing to 5.9 min.", "r²SCAN single point with band energies, 2 runs (8 atoms, bands at 1 k-point): 5 s (54 k-points) and 5 s (5×5×5 k-mesh) on 4 vCPUs (Intel Xeon).", "HSE06 single point with band energies (8 atoms, 54 k-points, bands at 1 k-point): 5 s on 16 vCPUs (AMD EPYC).", "HSE06 single point, 4 runs (cell with vacuum): from 40 s (32 atoms, 6 k-points) to 3.6 min (80 atoms, 4 k-points) on 16 vCPUs (Intel Xeon), summing to 6.2 min.", "Together these used 9.8 vCPU-hours.", "These runs were for 5 cuts of its faces together."]}}